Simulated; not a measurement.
{"film": "amorphous In–Ga–Zn oxide (In:Ga:Zn = 1:2:1)", "defect": "one N in place of an O", "series": "N atoms in place of O in amorphous In–Ga–Zn oxide (In:Ga:Zn = 1:2:1), from site to site", "method": "Plane-wave PAW DFT in our DFT code, at the one k-point (¼, ¼, ¼) and at the film's own fixed lattice. r²SCAN found the structures, with the middle of a smooth cutoff at 330 eV in the searches and then at 540 eV. HSE06, DD-PBE0 and HISS are single points at those structures, at 510 eV. DD-PBE0 has 1/ε∞ = 0.287 of exact exchange, by the film's calculated ε∞, and HISS is a double range-separated hybrid. An even number of electrons was relaxed without spin, and then tested for a lower magnetic state in r²SCAN, but not in the hybrids. \"HSE06, relaxed\" is no single point, but has each structure converged again in HSE06. At each charge DFT relaxed starting structures about the site. Where a first round of those gave a form of the wanted sort, with an even number of electrons, a learned potential proposed more. The lowest form of that sort was taken, which needn't be the lowest in the cell. Where hops were searched, it then settled, step by step, into any lower minimum that it reaches with its charge kept, either over less than 0.2 eV or, if that minimum is no hop away, by a way no higher than its lowest hop. The film wasn't annealed about it. At −1 it's the ion N³⁻ at the chosen O's site, or within 2.5 Å of it. At 0 that N has one hole, and at +1 it's bonded to a neighbouring O, wherever the two then lie. A lone N with two holes, or one that is bonded to several O, wasn't searched. A single hole counts as trapped if two atoms have at least 0.45 of its spin in r²SCAN, by Hirshfeld's moments. r²SCAN tends to spread a hole, and to distort the film too little about it. It may find none where a hybrid would, and the hybrids' single points may bind one too weakly. That, or a missed form, would make the correlation energy U too low. A formation energy has the Fermi level at the same method's conduction edge, counts N from ½N₂ and O from ½O₂ at rest, and has Kumagai and Oba's correction for a charge's images. A level (q/q′) is the Fermi level at which those charges' lowest forms tie. Unless they say otherwise, levels are counted from the same method's conduction edge in the perfect cell, with its atoms at rest, so a positive one is in the band. The valence edge is that cell's highest filled level, and a level under it means that the holes would rather be in the band. Two charges' forms may lie at different places, and what is calculated from both then includes the energy of that move. The edges are from a 2×2×2 mesh through Γ. Electrons that spread over more than a quarter of the atoms are the band's, and give no value. Atoms' charges and spins, lengths and harmonic wavenumbers are r²SCAN's, the last with all but the defect's own atoms held. A free energy adds the ideal gases, those atoms' modes and an O₂'s spin states, less the chosen O's three modes for each O of the film that those atoms include or replace, and no other change in the film's vibrations or edges. To see whether the glass itself had relaxed, each of r²SCAN's forms was undone and relaxed, which can miss a gain. A form one hop away wasn't, and may include one. It's the end of a hop that was recorded, and others may end lower. In, Ga and Zn count as bonded to O, F or N within 2.65, 2.35 and 2.5 Å, and to Cl within 0.35 more. Two anions are bonded within 2.1 Å, or 2.3 with Cl. A metal's count of O leaves out an added O₂. Its bond to O is broken or made if it passes that length by 0.15 Å on both sides. Coordinates are in Å from the middle of the defect's anions, or from the O that has most of a lone hole, as are a form's distances to the chosen site and to other forms. The film's change leaves out any atom that is added or taken out, with its bonds.", "film's_making": "The film is modelled by 8 cubic, periodic and stoichiometric cells of 171 atoms, with no surface and no hydrogen of their own. A learned potential cooled each from a melt, at 10 K/ps from 1,900 to 700 K, at no pressure. r²SCAN relaxed the cells to zero pressure, though a cube keeps a shear stress of about 1 GPa, and aged them: it put a vacancy (neutral, and +2) or a proton at each O, or a hydride beside each metal atom, relaxed, undid that and relaxed again, and kept any form that was over 0.04 eV lower with no O–O or metal–metal bond. A wider search can still find lower ones. A sputtered or ALD film isn't made so, and its structure may differ.", "known_errors": "At 30 sites of ten such defects in three compositions, r²SCAN's search was repeated with up to twice the starts and other random shakes. Of their 55 forms, 51 kept their energy within 0.05 eV. The other four differed by 0.3 to 0.5 eV (20 to 35% of r²SCAN's mean gap), two each way, so a search can miss a lower form. In cells four times as large, relaxed again in r²SCAN at the lower cutoff and with no new search, 55 formation energies moved by 0.13 eV, and 39 levels by 0.12 (root mean squares; both about 9% of that gap). Those of charged added O, of two holes and of two trapped electrons moved by up to 0.5. At the same structures, 16 r²SCAN levels differed in VASP by 0.04 eV, and 47 formation energies by 0.08 (root mean squares; 3 and 6% of that gap). From each method's conduction edge, 27 two-electron levels of added O, and of N, F or Cl in an O's place, lay on average 0.60 eV higher in r²SCAN than in the RPA with G₀W₀'s edge, and 0.42 higher in HSE06 (20 and 14% of G₀W₀'s gap). DD-PBE0's and HISS's differed from the RPA's by 2 and 4% of it (root mean squares).", "lab_check": "No energy or level of this defect in an amorphous film was compared with a measurement, so those and their trends with composition are unchecked. In crystals, the enthalpies of making Zn₃N₂, GaN and InN from their metals' oxides and N₂, with O₂ given off, were compared with measured ones, at 298 K and with r²SCAN's harmonic modes. HSE06's were 8% too low (0.39 eV for each N; a root mean square), which misses our bar of 0.2 eV, DD-PBE0's 8%, r²SCAN's 6% and HISS's 3%. HSE06's changes between metals were off by 22% of the measured changes, within our bar of 50%. In crystalline ZnO, the (0/−1) level's depth under the conduction edge was compared with a measured optical threshold. HSE06's was 45% too shallow (0.95 eV), which misses our bar of 0.3 eV, r²SCAN's 72%, DD-PBE0's 30% and HISS's 27%, though a threshold can overstate a level's depth. There HSE06 puts most of the neutral form's hole on N, as is observed. The level's change between oxides is unchecked. HSE06's gap of amorphous InGaZnO₄ is 21% under measured ones, and DD-PBE0's and HISS's are 8 to 9% over.", "cell": {"atoms": "In18 Ga36 Zn18 O99", "side_Å": 12.97, "film's_density_g/cm³": 5.66}, "site": "cell 4, site 90 (GaZn3), an O that was chosen at random, apart from its cell's others", "that_O_in_the_perfect_film": {"its_metals_(and_how_many_O_each_has)": "Zn at 1.93 Å (4 O), Zn at 1.94 Å (4 O), Zn at 2.01 Å (4 O), Ga at 2.02 Å (5 O)", "Bader_charge_e": -1.3, "electron's_potential_energy_over_the_mean_at_O_eV": 0.42, "atoms_within_3.5_Å_of_it_xyz": "O 0.00 0.00 0.00; Zn -0.78 1.72 -0.43; Zn 1.07 0.06 1.61; Zn 0.58 -1.44 -1.28; Ga -1.86 -0.76 0.22; O -1.13 -2.19 -0.82; O -2.24 0.92 1.10; O -1.46 1.20 -2.17; O 0.96 -1.81 2.25; O 0.29 1.44 2.67; O 1.39 -0.58 -2.78; O 2.95 -0.40 1.22; O 1.36 -2.94 -0.03; O -2.04 -1.91 1.68; O -3.31 -0.40 -0.96; In -0.44 -3.21 1.25"}, "cell's_gap_eV": {"r²SCAN": 1.41, "HSE06": 2.56, "DD-PBE0": 3.64, "HISS": 3.5, "HSE06, relaxed": 2.61}, "calculated_static_permittivity_in_the_correction": 12.2, "charges": [{"charge": "+1", "starting_structures": "42, of which 2 shared their charge with a band, or had no bond to hold it", "it_is": "N bonded to an O", "bonds": ["O–N at 1.582 Å"], "its_anions": [{"atom": "O", "its_metals_(and_how_many_O_each_has)": "Ga at 1.92 Å (5 O), In at 2.23 Å (5 O), Zn at 2.37 Å (3 O)", "Bader_charge_e": -0.94}, {"atom": "N", "its_metals_(and_how_many_O_each_has)": "Zn at 1.90 Å (3 O), Zn at 1.93 Å (3 O), Zn at 2.01 Å (3 O)", "Bader_charge_e": -0.87}], "from_the_chosen_site_Å": 0.97, "film's_change": {"furthest_move": "O by 1.11 Å", "move_over_0.5_Å": "3 O and 2 Ga", "bonds_broken": "2 Ga–O", "bonds_made": "3 Ga–O"}, "atoms_within_3.5_Å_xyz": "O -0.68 -0.04 0.40; N 0.68 0.04 -0.40; Zn -0.14 1.51 -1.30; Zn 1.88 -0.09 1.09; Ga -1.68 -1.55 -0.23; Zn 1.17 -1.49 -1.60; In -0.96 1.03 2.34; O 1.07 1.21 2.25; O -0.46 -2.49 -1.24; O -2.56 -0.52 -1.56; O 1.71 -2.02 1.69; O -0.36 3.15 -0.44; O -1.42 -2.63 1.31; O -0.84 0.99 -3.00", "its_own_atoms'_wavenumbers_cm⁻¹": [690, 641, 598, 491, 273, 221], "highest_filled_Kohn–Sham_level,_where_it's_over_the_valence_edge_and_lies_at_the_defect,_from_the_conduction_edge_eV": {"r²SCAN": -0.83, "HSE06": -1.84, "DD-PBE0": -2.87, "HISS": -2.67, "HSE06, relaxed": -1.83}, "formation_energy_eV": {"r²SCAN": 5.7, "HSE06": 5.93, "DD-PBE0": 6.45, "HISS": 6.65, "HSE06, relaxed": 5.96}, "of_which_the_images'_correction_in_r²SCAN_eV": 0.09, "to_add_for_a_free_energy_eV": {"against": "1 bar of N₂ and 0.2 bar of O₂", "100 °C": -0.08}}, {"charge": "0", "starting_structures": "7, of which 1 shared their charge with a band, or had no bond to hold it", "its_anions": [{"atom": "N", "its_metals_(and_how_many_O_each_has)": "Zn at 1.90 Å (2 O), Zn at 1.93 Å (3 O), Ga at 1.97 Å (4 O), Zn at 2.07 Å (3 O)", "Bader_charge_e": -1.27, "spin": 0.54}], "atoms_with_at_least_0.1_of_the_hole's_spin": [{"atom": "N", "its_metals_(and_how_many_O_each_has)": "Zn at 1.90 Å (2 O), Zn at 1.93 Å (3 O), Ga at 1.97 Å (4 O), Zn at 2.07 Å (3 O)", "Bader_charge_e": -1.27, "spin": 0.54, "is_the_defect's_own_atom": true}], "from_the_chosen_site_Å": 0.09, "film's_change": {"furthest_move": "O by 0.45 Å", "bonds_broken": "1 In–O, 1 Ga–O and 2 Zn–O"}, "atoms_within_3.5_Å_xyz": "N 0.00 0.00 0.00; Zn -0.59 1.68 -0.66; Zn 1.15 0.01 1.55; Ga -1.81 -0.75 0.14; Zn 0.65 -1.48 -1.30; O -1.17 -2.03 -1.22; O -2.36 0.76 1.19; O -1.43 1.10 -2.31; O 0.35 1.37 2.62; O 1.04 -1.87 2.28; O 1.46 -0.61 -2.79; O -1.99 -2.07 1.45; O 1.34 -2.97 -0.06; O 3.02 -0.45 1.24; O -3.28 -0.39 -1.01; O -1.03 3.31 0.14", "formation_energy_eV": {"r²SCAN": 4.82, "HSE06": 4.98, "DD-PBE0": 5.01, "HISS": 5.05, "HSE06, relaxed": 4.96}}, {"charge": "−1", "starting_structures": "24", "it_is": "a nitride ion", "its_anions": [{"atom": "N", "its_metals_(and_how_many_O_each_has)": "Zn at 1.88 Å (2 O), Zn at 1.89 Å (3 O), Ga at 1.93 Å (4 O), Zn at 1.94 Å (3 O)", "Bader_charge_e": -1.55}], "from_the_chosen_site_Å": 0.04, "film's_change": {"furthest_move": "O by 0.57 Å", "move_over_0.5_Å": "1 O", "bonds_broken": "1 In–O, 1 Ga–O and 2 Zn–O", "bonds_made": "1 Ga–O"}, "atoms_within_3.5_Å_xyz": "N 0.00 0.00 0.00; Zn -0.56 1.71 -0.57; Zn 1.01 0.07 1.60; Ga -1.80 -0.69 0.16; Zn 0.56 -1.36 -1.26; O -1.30 -2.02 -1.29; O -2.49 0.74 1.27; O -1.45 1.19 -2.26; O 0.29 1.44 2.75; O 0.95 -1.84 2.37; O 1.25 -2.96 0.01; O -2.06 -2.04 1.45; O 1.38 -0.67 -2.88; O 2.94 -0.40 1.38; O -3.34 -0.36 -0.98", "its_own_atoms'_wavenumbers_cm⁻¹": [681, 656, 503], "highest_filled_Kohn–Sham_level,_where_it's_over_the_valence_edge_and_lies_at_the_defect,_from_the_conduction_edge_eV": {"r²SCAN": -0.35, "HSE06": -1.29, "DD-PBE0": -2.3, "HISS": -2.03, "HSE06, relaxed": -1.4}, "formation_energy_eV": {"r²SCAN": 4.42, "HSE06": 4.15, "DD-PBE0": 3.73, "HISS": 3.88, "HSE06, relaxed": 4.11}, "of_which_the_images'_correction_in_r²SCAN_eV": 0.14, "to_add_for_a_free_energy_eV": {"against": "1 bar of N₂ and 0.2 bar of O₂", "100 °C": -0.04}}], "between_the_charges'_forms_in_r²SCAN_Å": {"+1 and 0": 0.9, "+1 and −1": 1.0, "0 and −1": 0.1}, "levels_from_the_conduction_edge_eV": {"(+1/−1)": {"r²SCAN": -0.64, "HSE06": -0.89, "DD-PBE0": -1.36, "HISS": -1.39, "HSE06, relaxed": -0.92}, "(+1/0)": {"r²SCAN": -0.88, "HSE06": -0.94, "DD-PBE0": -1.44, "HISS": -1.6, "HSE06, relaxed": -1.0}, "(0/−1)": {"r²SCAN": -0.4, "HSE06": -0.83, "DD-PBE0": -1.28, "HISS": -1.18, "HSE06, relaxed": -0.85}}, "those_levels_over_the_valence_edge_eV": {"(+1/−1)": {"r²SCAN": 0.77, "HSE06": 1.68, "DD-PBE0": 2.27, "HISS": 2.11, "HSE06, relaxed": 1.69}, "(+1/0)": {"r²SCAN": 0.52, "HSE06": 1.62, "DD-PBE0": 2.2, "HISS": 1.89, "HSE06, relaxed": 1.61}, "(0/−1)": {"r²SCAN": 1.01, "HSE06": 1.73, "DD-PBE0": 2.35, "HISS": 2.32, "HSE06, relaxed": 1.76}}, "correlation_energy_U,_the_second_electron's_level_less_the_first's_eV": {"r²SCAN": 0.49, "HSE06": 0.11, "DD-PBE0": 0.16, "HISS": 0.42, "HSE06, relaxed": 0.15}, "stablest_of_these_charges_at_the_conduction_edge,_before_any_hop": {"r²SCAN": "−1", "HSE06": "−1", "DD-PBE0": "−1", "HISS": "−1", "HSE06, relaxed": "−1"}, "those_methods_agree_on_it": true, "formation_energy_of_this_site's_bare_vacancy,_before_any_settling_elsewhere,_by_charge_eV": {"+2": {"r²SCAN": 2.89, "HSE06": 3.2, "DD-PBE0": 4.16, "HISS": 4.3, "HSE06, relaxed": 3.3}, "0": {"r²SCAN": 3.58, "HSE06": 3.46, "DD-PBE0": 3.57, "HISS": 4.02, "HSE06, relaxed": 3.45}}, "energy_of_filling_it_from_½N₂,_with_electrons_at_the_conduction_edge_eV": {"from charge 0 to −1": {"r²SCAN": 0.84, "HSE06": 0.69, "DD-PBE0": 0.15, "HISS": -0.14, "HSE06, relaxed": 0.66}, "from charge +2 to −1": {"r²SCAN": 1.53, "HSE06": 0.95, "DD-PBE0": -0.43, "HISS": -0.42, "HSE06, relaxed": 0.81}}, "note_on_the_runs": "A run of rough relaxations has up to four, with the time of all and the steps of the longest.", "run_times": ["rough r²SCAN relaxations of a search, in our DFT code, 35 runs (171 atoms): 88 to 2,878 s each on 4 vCPUs (AMD EPYC, Intel Xeon).", "relaxations with a learned potential, and not DFT, 2 runs (171 atoms): 6 s each on one shared H100.", "r²SCAN relaxation and single point, in our DFT code, 5 runs (171 atoms): 244 to 782 s each on 8 vCPUs (Intel Xeon).", "single points in HSE06, DD-PBE0, HISS, with the search for lower states, in our DFT code, 3 runs (171 atoms): 50 to 123 s each on one H100.", "HSE06 relaxation and single point, in our DFT code, 3 runs (171 atoms): 24 to 54 s each on one H100.", "r²SCAN force constants by finite differences, in our DFT code, 3 runs (171 atoms): 280 to 1,116 s each on 8 vCPUs (AMD EPYC, Intel Xeon).", "the molecule N₂ in each method, with its modes, in our DFT code (2 atoms): 206 s on 8 vCPUs (AMD EPYC).", "the molecule O₂ in each method, in our DFT code (2 atoms): 88 s on one H200.", "rough r²SCAN relaxations of a search, in our DFT code (171 atoms): 12 s on one H200.", "r²SCAN relaxation and single point, in our DFT code (171 atoms): 13 s on one H200.", "single points in HSE06, DD-PBE0, HISS, with the search for lower states, in our DFT code (171 atoms): 73 s on one H200.", "HSE06 relaxation and single point, in our DFT code (171 atoms): 22 s on one H200.", "single points in r²SCAN, HSE06, DD-PBE0, HISS, with the search for lower states, in our DFT code (171 atoms): 143 s on one H200.", "single points in HSE06, with the search for lower states, in our DFT code (171 atoms): 35 s on one H200."]}